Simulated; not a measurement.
{"formula": "BaAu2GaSi", "space_group": "P4/nmm", "property": "plasma frequency and Fermi velocity", "method": {"name": "r²SCAN", "program": "The DFT code and BoltzTraP2 26.3.1", "known_error": "In our tests on 28 metals, its plasma frequencies missed the measured ones by 13% in the median and were mostly too high, most of all in the magnets Fe and FeSn, at 1.7 and 2.6 times the measured."}, "notes": ["BoltzTraP2 interpolated the bands from 1507 irreducible k-points. The sums over the Fermi surface are at 300 K, without spin–orbit coupling. The plasma frequency is Drude's, unscreened. All electrons are taken to have one mean free path λ, which isn't calculated. Correlations that make electrons heavier are left out."], "structure": {"origin_choice": 2, "cell": {"a": 4.562, "c": 10.53}, "sites": [["Ba", "2c", 0.25, 0.25, 0.2475], ["Au", "2a", 0.75, 0.25, 0], ["Au", "2c", 0.25, 0.25, 0.6337], ["Ga", "2b", 0.75, 0.25, 0.5], ["Si", "2c", 0.25, 0.25, 0.8767]], "relaxed_in": "r²SCAN", "starting_structure": "a calculated one from the Open Quantum Materials Database"}, "values": {"plasma_frequency_eV": 4.89, "rms_fermi_velocity_1e5_m_per_s": 6.58, "resistivity_times_mean_free_path_1e-16_ohm_m2": 14.4, "lowest_plasma_frequency_eV": 4.25, "highest_plasma_frequency_eV": 5.18, "resistivity_times_mean_free_path_along_best_axis_1e-16_ohm_m2": 12.2, "resistivity_times_mean_free_path_along_worst_axis_1e-16_ohm_m2": 22.6}, "ground_state": {"method": "r²SCAN", "program": "dft", "energy_above_hull_meV_per_atom": 21, "magnetic_order": "none"}, "notes_on_the_results": {"notes": ["The plasma frequency is 5.18 eV in the ab plane and 4.25 along c, with a root mean square of 4.89. On their own k-mesh, these sums have 0.46 states per eV and atom at the Fermi level.", "The resistivity times λ is 12.2 × 10⁻¹⁶ Ω m² in the ab plane and 22.6 along c, with a harmonic mean of 14.4."]}, "run_times": {"this_property": ["r²SCAN single point with band energies (10 atoms, 196 k-points, bands at 42 k-points): 18 s on 4 vCPUs (AMD EPYC).", "r²SCAN single point with band energies, 9 runs (10 atoms, 196 k-points): from 10 s (bands at 105 k-points) to 23 s (bands at 753 k-points) on 16 vCPUs (AMD EPYC), summing to 2.5 min.", "BoltzTraP2, band interpolation and Boltzmann transport, 5 runs (10 atoms): from 6 s (7 bands, 42 irreducible k-points) to 27 s (7 bands, 1,507 irreducible k-points) on 4 vCPUs (AMD EPYC), summing to 65 s.", "Together these used 46 vCPU-minutes."]}}